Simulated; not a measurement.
{"formula": "Na2Ca3Br6Cl2", "space_group": "R-3m", "property": "electric field gradients and quadrupole couplings", "method": {"name": "r²SCAN+rVV10", "program": "dft", "known_error": "In our tests on 74 crystals, 83 quadrupole couplings of various elements lay typically 10% from the measured ones, and within 25% four times in five, though small ones can be far off."}, "notes": ["The gradients are for atoms at rest. Vzz is the tensor's principal value of largest size. A coupling is the size of eQVzz/h, for the isotope's tabulated quadrupole moment Q (Stone, IAEA, INDC(NDS)-0833, 2021).", "The remaining notes are on the crystal's structure and ground state.", "The gap of a halide in r²SCAN+rVV10 is typically 25 to 35% too narrow, by our tests."], "values": {"sites": {"Na": {"Vzz_1e21_V_per_m2": -0.29, "asymmetry": 0.0, "isotope": "23Na", "quadrupole_coupling_size_MHz": 0.739, "highest_NQR_line_MHz": 0.369}, "Ca": {"Vzz_1e21_V_per_m2": -0.6, "asymmetry": 0.12, "isotope": "43Ca", "quadrupole_coupling_size_MHz": 0.588, "highest_NQR_line_MHz": 0.126}, "Br": {"Vzz_1e21_V_per_m2": -5.2, "asymmetry": 0.46, "isotope": "79Br", "quadrupole_coupling_size_MHz": 38.8, "highest_NQR_line_MHz": 20.1}, "Cl": {"Vzz_1e21_V_per_m2": -1.25, "asymmetry": 0.0, "Vzz_axis": "along c", "isotope": "35Cl", "quadrupole_coupling_size_MHz": 2.48, "highest_NQR_line_MHz": 1.24}}}, "structure": {"cell": {"a": 8.171, "c": 21.35}, "sites": [["Na", "6c", 0, 0, 0.3386], ["Ca", "9d", 0.5, 0, 0.5], ["Br", "18h", 0.1629, 0.8371, 0.2454], ["Cl", "6c", 0, 0, 0.1014]], "relaxed_in": "r²SCAN+rVV10", "starting_structure": "a calculated one, made by putting other elements into a structure from the Materials Project or the Crystallography Open Database and relaxing it with the learned potential PET-OMat"}, "ground_state": {"method": "r²SCAN+rVV10", "program": "dft", "energy_above_hull_meV_per_atom": 26, "magnetic_order": "none"}, "notes_on_the_results": {"notes": ["By Löwdin's projections, Cl's p orbital along the axis of Vzz holds 1.86 electrons, and the two across it 1.84 each on average. These counts move charge from anions to cations, so they compare only between sites with like neighbours, and to about 0.03 electron. In our tests an imbalance of under 0.2 electron followed the gradient poorly."]}, "run_times": {"this_property": ["r²SCAN+rVV10 single point with electric field gradients (13 atoms, 100 k-points): 23 s on 4 vCPUs (Intel Xeon).", "r²SCAN+rVV10 single point (13 atoms, 100 k-points): 28 s on 4 vCPUs (Intel Xeon).", "Together these used 3.4 vCPU-minutes."]}}